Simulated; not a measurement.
{"formula": "Cs2TeOF4", "space_group": "Cmcm", "property": "infrared spectrum", "method": {"name": "r²SCAN, from the harmonic vibrations at Γ and the Born charges", "program": "dft", "known_error": "In our tests of r²SCAN on 200 measured infrared and Raman lines of 41 crystals, half of the frequencies were within 1.6% and nine in ten within 7%, soft ones worst, but no intensity was compared with a measurement."}, "notes": ["By symmetry, the optical modes are 7Ag + 7B1g + 3B2g + 7B3g, seen in Raman spectra alone; 6B1u + 6B2u + 6B3u, seen in infrared spectra alone; and 3Au, seen in neither.", "Only a few kinds of bond are examined in naming a mode's motion, so it may also stretch others.", "The lines are at their harmonic, transverse frequencies. Stability away from Γ wasn't calculated. Intensities are areas, averaged over directions and for a mole of the formula as it's written. A relative one has the largest as 100, and is null where symmetry forbids the line. Brackets give the direction of the field that is absorbed. Only the main shares of the kinetic energy are given.", "The values leave out spin–orbit coupling.", "The remaining notes are on the crystal's structure and ground state.", "The gap of a halide in r²SCAN is typically 25 to 35% too narrow, by our tests."], "caution": "Some of these results are doubtful; see the notes after them.", "structure": {"cell": {"a": 6.692, "b": 14.465, "c": 7.241}, "sites": [["Cs", "4c", 0, 0.0597, 0.25], ["Cs", "4c", 0, 0.741, 0.25], ["Te", "4c", 0, 0.3927, 0.25], ["O", "4c", 0, 0.2684, 0.25], ["F", "16h", 0.2242, 0.3901, 0.0507]], "relaxed_in": "r²SCAN", "starting_structure": "a measured one from the Crystallography Open Database"}, "values": {"infrared_active_lines": 18, "strongest_line_cm-1": 343, "its_intensity_km_per_mol": 686, "total_intensity_km_per_mol": 2065, "highest_polar_longitudinal_frequency_cm-1": 853, "lines": [{"frequency_cm-1": 34, "symmetry": "B3g", "relative_intensity": null, "raman_active": true, "kinetic_energy": "Cs 77%, F 16%"}, {"frequency_cm-1": 36, "symmetry": "B1u (∥ c)", "relative_intensity": 2, "raman_active": false, "kinetic_energy": "Cs 63%, F 23%"}, {"frequency_cm-1": 38, "symmetry": "B1g", "relative_intensity": null, "raman_active": true, "kinetic_energy": "Cs 60%, F 29%"}, {"frequency_cm-1": 49, "symmetry": "B3g", "relative_intensity": null, "raman_active": true, "kinetic_energy": "Te 41%, Cs 28%, F 25%", "motion": "shifts TeOF₄ groups"}, {"frequency_cm-1": 51, "symmetry": "Ag", "relative_intensity": null, "raman_active": true, "kinetic_energy": "Cs 90%"}, {"frequency_cm-1": 52, "symmetry": "B2g", "relative_intensity": null, "raman_active": true, "kinetic_energy": "F 100%", "motion": "turns TeOF₄ groups"}, {"frequency_cm-1": 52, "symmetry": "B1g", "relative_intensity": null, "raman_active": true, "kinetic_energy": "Cs 47%, Te 28%, F 19%"}, {"frequency_cm-1": 57, "symmetry": "Au", "relative_intensity": null, "raman_active": false, "kinetic_energy": "F 100%", "motion": "turns TeOF₄ groups"}, {"frequency_cm-1": 61, "symmetry": "B3u (∥ a)", "relative_intensity": 1, "raman_active": false, "kinetic_energy": "Cs 92%"}, {"frequency_cm-1": 62, "symmetry": "Ag", "relative_intensity": null, "raman_active": true, "kinetic_energy": "Cs 100%"}, {"frequency_cm-1": 66, "symmetry": "B1u (∥ c)", "relative_intensity": 0, "raman_active": false, "kinetic_energy": "F 53%, Cs 29%"}, {"frequency_cm-1": 67, "symmetry": "B2u (∥ b)", "relative_intensity": 3, "raman_active": false, "kinetic_energy": "Cs 85%"}, {"frequency_cm-1": 69, "symmetry": "B1g", "relative_intensity": null, "raman_active": true, "kinetic_energy": "F 53%, Cs 33%", "motion": "turns TeOF₄ groups"}, {"frequency_cm-1": 78, "symmetry": "Ag", "relative_intensity": null, "raman_active": true, "kinetic_energy": "Te 59%, F 25%", "motion": "shifts TeOF₄ groups"}, {"frequency_cm-1": 78, "symmetry": "B1g", "relative_intensity": null, "raman_active": true, "kinetic_energy": "Cs 58%, F 20%, Te 19%"}, {"frequency_cm-1": 79, "symmetry": "B2u (∥ b)", "relative_intensity": 5, "raman_active": false, "kinetic_energy": "Cs 60%, Te 23%"}, {"frequency_cm-1": 84, "symmetry": "B3g", "relative_intensity": null, "raman_active": true, "kinetic_energy": "F 57%, O 22%, Cs 20%", "motion": "turns TeOF₄ groups"}, {"frequency_cm-1": 86, "symmetry": "B3u (∥ a)", "relative_intensity": 12, "raman_active": false, "kinetic_energy": "Cs 50%, F 26%, Te 21%"}, {"frequency_cm-1": 87, "symmetry": "B1u (∥ c)", "relative_intensity": 8, "raman_active": false, "kinetic_energy": "Cs 52%, Te 19%"}, {"frequency_cm-1": 96, "symmetry": "B3g", "relative_intensity": null, "raman_active": true, "kinetic_energy": "Cs 71%, F 19%"}, {"frequency_cm-1": 96, "symmetry": "B1u (∥ c)", "relative_intensity": 0, "raman_active": false, "kinetic_energy": "F 93%", "motion": "bends TeOF₄ groups"}, {"frequency_cm-1": 101, "symmetry": "B3u (∥ a)", "relative_intensity": 0, "raman_active": false, "kinetic_energy": "F 79%, O 17%", "motion": "turns TeOF₄ groups"}, {"frequency_cm-1": 106, "symmetry": "B3g", "relative_intensity": null, "raman_active": true, "kinetic_energy": "F 81%", "motion": "bends TeOF₄ groups"}, {"frequency_cm-1": 132, "symmetry": "B3u (∥ a)", "relative_intensity": 0, "raman_active": false, "kinetic_energy": "F 80%", "motion": "bends TeOF₄ groups"}, {"frequency_cm-1": 136, "symmetry": "B1g", "relative_intensity": null, "raman_active": true, "kinetic_energy": "F 81%", "motion": "bends TeOF₄ groups"}, {"frequency_cm-1": 171, "symmetry": "B2g", "relative_intensity": null, "raman_active": true, "kinetic_energy": "F 100%", "motion": "bends TeOF₄ groups"}, {"frequency_cm-1": 177, "symmetry": "Ag", "relative_intensity": null, "raman_active": true, "kinetic_energy": "F 100%", "motion": "bends TeOF₄ groups"}, {"frequency_cm-1": 187, "symmetry": "Au", "relative_intensity": null, "raman_active": false, "kinetic_energy": "F 100%", "motion": "bends TeOF₄ groups"}, {"frequency_cm-1": 194, "symmetry": "B2u (∥ b)", "relative_intensity": 0, "raman_active": false, "kinetic_energy": "F 99%", "motion": "bends TeOF₄ groups"}, {"frequency_cm-1": 227, "symmetry": "B2u (∥ b)", "relative_intensity": 14, "raman_active": false, "kinetic_energy": "F 65%, Te 31%", "motion": "bends TeOF₄ groups"}, {"frequency_cm-1": 259, "symmetry": "Ag", "relative_intensity": null, "raman_active": true, "kinetic_energy": "F 75%, Te 22%", "motion": "bends TeOF₄ groups"}, {"frequency_cm-1": 308, "symmetry": "B1u (∥ c)", "relative_intensity": 7, "raman_active": false, "kinetic_energy": "O 64%, F 27%", "motion": "bends TeOF₄ groups"}, {"frequency_cm-1": 315, "symmetry": "B3g", "relative_intensity": null, "raman_active": true, "kinetic_energy": "O 62%, F 34%", "motion": "bends TeOF₄ groups"}, {"frequency_cm-1": 320, "symmetry": "B3u (∥ a)", "relative_intensity": 18, "raman_active": false, "kinetic_energy": "O 64%, F 23%", "motion": "bends TeOF₄ groups"}, {"frequency_cm-1": 323, "symmetry": "B1g", "relative_intensity": null, "raman_active": true, "kinetic_energy": "O 62%, F 37%", "motion": "bends TeOF₄ groups"}, {"frequency_cm-1": 340, "symmetry": "B1g", "relative_intensity": null, "raman_active": true, "kinetic_energy": "F 61%, Te 34%", "motion": "stretches Te–F antisymmetrically"}, {"frequency_cm-1": 343, "symmetry": "B1u (∥ c)", "relative_intensity": 100, "raman_active": false, "kinetic_energy": "F 74%, Te 26%", "motion": "stretches Te–F antisymmetrically"}, {"frequency_cm-1": 349, "symmetry": "B3u (∥ a)", "relative_intensity": 95, "raman_active": false, "kinetic_energy": "F 74%, Te 25%", "motion": "stretches Te–F antisymmetrically"}, {"frequency_cm-1": 366, "symmetry": "B3g", "relative_intensity": null, "raman_active": true, "kinetic_energy": "F 67%, Te 30%", "motion": "stretches Te–F antisymmetrically"}, {"frequency_cm-1": 379, "symmetry": "B2g", "relative_intensity": null, "raman_active": true, "kinetic_energy": "F 100%", "motion": "stretches Te–F antisymmetrically"}, {"frequency_cm-1": 382, "symmetry": "Au", "relative_intensity": null, "raman_active": false, "kinetic_energy": "F 100%", "motion": "stretches Te–F antisymmetrically"}, {"frequency_cm-1": 437, "symmetry": "Ag", "relative_intensity": null, "raman_active": true, "kinetic_energy": "F 99%", "motion": "stretches Te–F symmetrically"}, {"frequency_cm-1": 452, "symmetry": "B2u (∥ b)", "relative_intensity": 0, "raman_active": false, "kinetic_energy": "F 99%", "motion": "stretches Te–F symmetrically"}, {"frequency_cm-1": 836, "symmetry": "B2u (∥ b)", "relative_intensity": 34, "raman_active": false, "kinetic_energy": "O 89%", "motion": "stretches Te–O"}, {"frequency_cm-1": 836, "symmetry": "Ag", "relative_intensity": null, "raman_active": true, "kinetic_energy": "O 88%", "motion": "stretches Te–O"}]}, "ground_state": {"method": "r²SCAN", "program": "dft", "energy_above_hull_meV_per_atom": 0, "magnetic_order": "none"}, "notes_on_the_results": {"notes": ["The second strongest line, at 349 cm⁻¹, is 95% as strong as the strongest, so a small error could make them change places.", "The Born charges, as means over directions and each element's atoms, are 1.38 for Cs, 3.59 for Te, −1.32 for O and −1.26 for F. A line's dipole needn't follow from the mean Born charges, since their principal values run from 2.25 to 4.39 for Te, from −1.83 to −1.01 for O and from −2.31 to −0.69 for F."]}, "run_times": {"this_property": ["r²SCAN DFPT Γ-point phonons, permittivity and Born charges with their ground state (16 atoms, 36 k-points, further k-points of its own for the field's response): 36 s on 16 vCPUs (AMD EPYC)."]}}